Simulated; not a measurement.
{"formula": "Sr2V2O7", "space_group": "C2/m", "property": "point defect", "of": {"defect": "F on O's site", "site": ["O", "4i", 0.3717, 0, 0.7096]}, "method": {"name": "r²SCAN supercell at one k-point, searched from several starting structures in PBEsol, relaxed in VASP, given its energies by single points in our DFT code, corrected for its size, and set against HSE06's band edges", "program": "VASP 6.6.1 for the supercells' structures, with our DFT code for their energies, our DFT code for the band edges and the permittivity, and pydefect 0.10.1 for the correction", "known_error": "Twenty donors' levels were 0.15 eV from measured ones on average, but the seven deeper than 0.1 eV were 0.4 off and the worst 1.4; formation energies were 0.5 eV off for Schottky and Frenkel pairs, nearly all in halides, and a like calculation of neutral oxygen vacancies was 0.8 eV off. All those tests but the oxygen vacancies' had VASP's energies for the supercells, and not our DFT code's. The cells weren't relaxed again in our DFT code, which would usually change the energies only slightly. A capture's relaxation and emission peak are more sensitive to that."}, "notes": ["Only the nearest neighbours are listed, so longer bonds may be left out. In such a compound of V, HSE06's gap may be too wide as well as too narrow, and the levels' depths err with it. The edges' error also passes into the formation energies of charged states, and of those with a shallow or localised carrier.", "The remaining notes are on the crystal's structure and ground state.", "In our tests on thirteen oxides of pentavalent V, the gap in r²SCAN was from 13% narrower than the measured one to 30% wider, and more often wider."], "caution": "Some of these results are doubtful; see the notes after them.", "values": {"host_band_gap_eV": 4.89, "stable_charges": [1, 0], "further_charges_may_be_stable": true, "transition_levels": [{"charges": "+1/0", "above_valence_band_eV": 3.22, "below_conduction_band_eV": 1.68}], "formation_energy_with_fermi_level_at_valence_band_top_eV": {"+1": -1.46, "0": 1.76}, "formation_energy_with_fermi_level_in_mid_gap_eV": 0.99, "growth_for_these_energies": {"favours_the_defect": "most", "chemical_potentials_from_elements_at_0_K_eV": {"F": -3.4, "O": -1.21}, "in_equilibrium_with": ["solid SrV₂O₆ from the Materials Project", "solid Sr₂V₃O₉ from the Materials Project", "solid Sr₅V₃O₁₂F from the Materials Project"]}, "unpaired_electrons": {"+1": 0, "0": 1}, "capture_of_a_carrier": {"charge_before": 0, "captures": "hole", "zero_phonon_line_eV": 3.22, "relaxation_energy_eV": 1.07, "mean_phonon_energy_meV": 85, "huang_rhys_factor": 12.6, "classical_barrier_to_nonradiative_capture_eV": 1.08, "emission_peak_if_radiative_eV": 2.15, "emission_width_at_300_K_eV": 0.74}}, "structure": {"cell": {"a": 7.604, "b": 9.711, "c": 4.994, "beta": 101.29}, "sites": [["Sr", "4g", 0, 0.3012, 0], ["V", "4i", 0.2186, 0, 0.4168], ["O", "2c", 0, 0, 0.5], ["O", "4i", 0.3717, 0, 0.7096], ["O", "8j", 0.2408, 0.143, 0.2331]], "relaxed_in": "r²SCAN", "starting_structure": "a calculated one from the Alexandria database"}, "ground_state": {"method": "r²SCAN", "program": "our DFT code", "energy_above_hull_meV_per_atom": 26, "magnetic_order": "none"}, "notes_on_the_results": {"notes": ["Charges from +1 to −1 were calculated, in a supercell of 55 atoms whose images lie 9.7 Å apart. There, at one mean-value k-point, away from Γ, VASP relaxed eleven defect structures with PBEsol, and then, with r²SCAN, the best at each charge that the defect held. A relaxation stops, often at its first step in the second functional, once it is predicted to gain under 4 meV more in the first or 8 meV in the second, and that gain is counted. One that runs out of steps may have up to 50 meV left. The size correction (after Kumagai and Oba) uses a static permittivity of 7.9 to 9.2 by axis. Of three sites it is on the one that is lowest at a charge of +1, by 0.03 and 0.91 eV in PBEsol. Its other charges were started only there, and on another site its levels may differ.", "Aligned by the mean electrostatic potential, HSE06's valence-band top lies 0.70 eV below r²SCAN's, and its conduction-band bottom 0.53 eV above r²SCAN's, whose gap is 3.66 eV with the supercell's settings. Unless it is said below, a deep level stays put while those edges move, so its depth changes by that edge's shift.", "The formation energies and levels are from single points in our DFT code with r²SCAN, at the same k-point, on the structures that VASP relaxed: the perfect cell's and the defect's at charges of +1, 0 and −1. The elements' energies are our DFT code's too, as the chemical potentials are. The structures, the spins, the orbitals that decide which states count and the relaxation that follows a capture are VASP's. So are r²SCAN's own gap and band edges above, and the energy by which the perfect crystal traps a carrier, which therefore compares only roughly with the energies here.", "At a charge of +1, it has 1 V at 1.82 Å and 2 Sr at 2.59 Å, where O had 1 V at 1.68 Å and 2 Sr at 2.50 Å. At a charge of 0, with one unpaired electron and 83% of the atoms' spin on one V, it has 1 V at 1.91 Å and 2 Sr at 2.49 Å, where O had 1 V at 1.68 Å and 2 Sr at 2.50 Å.", "At a charge of 0 the defect can capture a hole from the valence-band top, which frees 3.22 eV. The atoms then move, by 2.1 amu^½ Å in mass-weighted distance, and give 1.07 eV to phonons, so the emission peaks at 2.15 eV. Of that relaxation, 0.34 eV is the correction for the cell's size, mostly for the ions' polarisation beyond it. The motion and its forces are only those within the cell. By the forces that set off that motion, the phonons' mean energy is 85 meV, and so the Huang–Rhys factor is 13. That makes the band 0.71 eV wide at half its height in the cold, and 0.74 eV at 300 K. The two states' parabolas cross 1.1 eV up, which is the classical barrier to capture without light. Any error in HSE06's gap passes into these energies. Stiff modes rule the phonons' mean energy, so the Huang–Rhys factor is a lower bound. The hole is taken from its band's edge, though by this method it first traps itself in this crystal, by 0.58 eV, which would lower the zero-phonon line by as much. In our tests in GaN, this method's emission peaks were 0.15 to 0.9 eV too low.", "At a charge of −1 the extra electrons spread widely from each of the search's usual starting structures that settled in PBEsol, whose conduction band lies too low. A DX centre isn't ruled out.", "These numbers aren't settled, and are only for information. With the Fermi level at the valence-band top, the formation energy came out at 7.72 eV at a charge of −1.", "F₂ and O₂ are taken as no richer than at 1000 K and 1 bar, and all else is at 0 K. With the Fermi level less than 1.46 eV above the valence-band top its energy is below zero, so it would form until it had pushed the Fermi level back.", "The remaining notes are on the crystal's structure and ground state.", "The crystal lies 26 meV per atom above another structure of this formula, in space group P4_1."]}, "run_times": {"this_property": ["Our DFT code, r²SCAN single point (11 atoms, 48 k-points): 9 s on 4 vCPUs (AMD EPYC).", "Our DFT code, HSE06 single point with band energies (11 atoms, 36 k-points, bands at 4 k-points): 41 s on 16 vCPUs (AMD EPYC).", "Our DFT code, r²SCAN single point with band energies (11 atoms, 135 k-points, bands at 4 k-points): 10 s on 4 vCPUs (AMD EPYC).", "Our DFT code, r²SCAN DFPT Γ-point phonons, permittivity and Born charges with their ground state (11 atoms, 48 k-points, further k-points of its own for the field's response): 23 s on 16 vCPUs (AMD EPYC).", "pydefect, finite-size charge corrections, 13 runs: 2 s each on 4 vCPUs, summing to 26 s.", "Our DFT code, r²SCAN single point, 4 runs (55 atoms, 1 k-point): from 12 s (charged cell) to 26 s (spin-polarised) on 4 vCPUs (Intel Xeon), summing to 65 s.", "Its runs, timed or not, include those on the perfect crystal, and any on an element, but not those behind its hull of competing phases."]}}